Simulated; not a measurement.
{"formula": "HfZr3O8", "space_group": "I-42m", "property": "point defect", "of": {"defect": "Al on Zr's site", "site": ["Zr", "2b", 0, 0, 0.5]}, "method": {"name": "r²SCAN supercell at one k-point, searched from several starting structures in PBEsol, relaxed in VASP, given its energies by single points in our DFT code, corrected for its size, and set against HSE06's band edges, with VASP's changes of energy in a larger supercell of 144 atoms", "program": "VASP 6.6.1 for the supercells' structures, with our DFT code for their energies, our DFT code for the band edges and the permittivity, and pydefect 0.10.1 for the correction", "known_error": "Twenty-four acceptors' levels were 0.26 eV from measured ones on average, and mostly too deep; formation energies were 0.5 eV off for Schottky and Frenkel pairs, nearly all in halides, and a like calculation of neutral oxygen vacancies was 0.8 eV off; those tests had no larger supercell, with which 21 acceptors' error fell from 0.22 to 0.16 eV. All those tests but the oxygen vacancies' had VASP's energies for the supercells, and not our DFT code's. The cells weren't relaxed again in our DFT code, which would usually change the energies only slightly."}, "notes": ["The remaining notes are on the crystal's structure and ground state.", "The gap in r²SCAN is typically 20 to 30% too narrow, by our tests."], "caution": "Some of these results are doubtful; see the notes after them.", "values": {"host_band_gap_eV": 5.83, "stable_charges": [3, 2, 1, -1], "transition_levels": [{"charges": "+3/+2", "above_valence_band_eV": 0.93, "below_conduction_band_eV": 4.9}, {"charges": "+2/+1", "above_valence_band_eV": 1.16, "below_conduction_band_eV": 4.67}, {"charges": "+1/-1", "above_valence_band_eV": 1.39, "below_conduction_band_eV": 4.44}], "formation_energy_with_fermi_level_at_valence_band_top_eV": {"+3": -1.43, "+2": -0.5, "+1": 0.66, "0": 2.5, "-1": 3.44}, "formation_energy_with_fermi_level_in_mid_gap_eV": 0.53, "growth_for_these_energies": {"favours_the_defect": "most", "chemical_potentials_from_elements_at_0_K_eV": {"Al": -6.62, "Zr": -9.03}, "in_equilibrium_with": ["the phases into which the crystal would decompose, in its place", "O₂ gas at 1000 K and 1 bar", "solid HfO₂ from the Materials Project", "solid Al₂O₃ from the Materials Project"]}, "unpaired_electrons": {"+3": 0, "+2": 1, "+1": 0, "-1": 0}}, "structure": {"cell": {"a": 5.084, "c": 10.444}, "sites": [["Hf", "2a", 0, 0, 0], ["Zr", "2b", 0, 0, 0.5], ["Zr", "4d", 0, 0.5, 0.25], ["O", "8i", 0.2487, 0.2487, 0.098], ["O", "8i", 0.2501, 0.2501, 0.8487]], "relaxed_in": "r²SCAN", "starting_structure": "an ordered model of a disordered alloy, made by putting other elements into a structure from the Materials Project or the Crystallography Open Database and relaxing it with the learned potential PET-OMat"}, "ground_state": {"method": "r²SCAN", "program": "our DFT code", "energy_above_hull_meV_per_atom": 32, "magnetic_order": "none"}, "notes_on_the_results": {"notes": ["Charges from +3 to −1 were calculated, in a supercell of 60 atoms whose images lie 9.6 Å apart. There, at one mean-value k-point, away from Γ, VASP relaxed 32 defect structures with PBEsol, and then, with r²SCAN, the best at each charge that the defect held. A relaxation stops, often at its first step in the second functional, once it is predicted to gain under 4 meV more in the first or 8 meV in the second, and that gain is counted. One that runs out of steps may have up to 50 meV left. The size correction (after Kumagai and Oba) uses a static permittivity of 18 to 86 by axis. Each of two sites of Zr had its own search through the charges. The numbers here are for the site Zr1, on which the defect costs least in r²SCAN, to within 0.05 eV, at a charge of +2.", "Aligned by the mean electrostatic potential, HSE06's valence-band top lies 0.71 eV below r²SCAN's, and its conduction-band bottom 0.41 eV above r²SCAN's, whose gap is 4.71 eV with the supercell's settings. These values leave out spin–orbit coupling, which hardly changes the ground state's gap. Unless it is said below, a deep level stays put while those edges move, so its depth changes by that edge's shift.", "The formation energies and levels are from single points in our DFT code with r²SCAN, at the same k-point, on the structures that VASP relaxed: the perfect cell's and the defect's at charges of +3, +2, +1, 0 and −1. The elements' energies are our DFT code's too, as the chemical potentials are. The structures, the spins, the orbitals that decide which states count, the changes in the larger supercell and the relaxation that follows a capture are VASP's. So are r²SCAN's own gap and band edges above. Any other structure's energy is VASP's, plus the two codes' difference at the nearest of those charges.", "With r²SCAN, VASP also relaxed the states that are stable or nearly so in a larger supercell, of 144 atoms whose images lie 12.0 Å apart, and corrected them likewise. That changed their energies by +0.43 eV at +3, +0.28 eV at +2, −0.11 eV at +1, −0.08 eV at 0 and +0.05 eV at −1. The results include those changes, while the structures, the relaxation that follows a capture and any other state's energy are the first cell's. Counting from the valence-band top, the first cell alone gave (+3/+2) at 1.08 eV; (+2/−1) at 1.39 eV. A still larger cell might move (+3/+2) by up to as much again, either way.", "The level (+1/−1) takes more than one electron at once (negative U), and there the charge 0 lies 0.45 eV higher.", "At a charge of −1, it has 4 O at 1.85 Å, where Zr had 8 O at 2.08 to 2.39 Å. At a charge of +1, it has 6 O at 1.82 to 2.51 Å, where Zr had 8 O at 2.08 to 2.39 Å, and lies 0.5 Å off the site, and one O atom has moved 1.2 Å off its site. At a charge of +2, with one unpaired electron and 81% of the atoms' spin on two O, it has 6 O at 1.80 to 2.58 Å, where Zr had 8 O at 2.08 to 2.39 Å, and lies 0.7 Å off the site, and one O atom has moved 1.0 Å towards the defect's site. At a charge of +3, it has 5 O at 1.81 to 1.94 Å, where Zr had 8 O at 2.08 to 2.39 Å, and lies 0.7 Å off the site, and one O atom has moved 1.1 Å towards the defect's site.", "These energies put the crystal 32 meV per atom above its competing phases of other formulas, so it is taken as level with them, which narrows the chemical potentials' range or fixes them.", "The following capture's numbers are only for information, and aren't settled, since its level may in truth be shallow. At a charge of 0 the defect can capture an electron from the conduction-band bottom, which frees 4.89 eV. The atoms then move, by 3.9 amu^½ Å in mass-weighted distance, and give 1.84 eV to phonons, so the emission peaks at 3.05 eV. Of that relaxation, 0.42 eV is the correction for the cell's size, mostly for the ions' polarisation beyond it. The motion and its forces are only those within the cell. By the forces that set off that motion, the phonons' mean energy is 50 meV, and so the Huang–Rhys factor is 36. That makes the band 0.72 eV wide at half its height in the cold, and 0.83 eV at 300 K. The two states' parabolas cross 1.3 eV up, which is the classical barrier to capture without light. Any error in HSE06's gap passes into these energies. This capture is at the level (0/−1), 0.94 eV above the valence-band top and 4.89 eV below the conduction-band bottom. That isn't among the levels above, since the state at a charge of 0 misses being stable by 0.45 eV where it comes nearest. In that state, with one unpaired electron and 86% of the atoms' spin on two O, it has 5 O at 1.83 to 2.17 Å, where Zr had 8 O at 2.08 to 2.39 Å, and lies 0.3 Å off the site. Stiff modes rule the phonons' mean energy, so the Huang–Rhys factor is a lower bound. The electron is taken from its band's edge, though by this method it first traps itself in this crystal, by 0.31 eV, which would lower the zero-phonon line by as much. In our tests in GaN, this method's emission peaks were 0.15 to 0.9 eV too low.", "The levels on the other site are only for information, and are from r²SCAN's energies in the first supercell, counted from HSE06's valence-band top. On Zr2 it costs 0.07 eV less in mid-gap, and has (+1/−1) at 1.32 eV.", "O₂ is taken as no richer than at 1000 K and 1 bar, and all else is at 0 K. With the Fermi level less than 0.48 eV above the valence-band top, or less than 2.39 eV below the conduction-band bottom, its energy is below zero, so it would form until it had pushed the Fermi level back.", "The charge +2 is stable by only 0.11 eV, which is within this method's error, so it may not be stable at all. This Al has no valence electron left to give once the defect's charge is −1, so at +1 and +3 the further holes are on the host's atoms, some of which may have formed a new bond. Only the nearest neighbours are listed, so longer bonds may be left out. An element's sites are numbered in the order in which the structure lists them. HSE06 often makes so wide a gap too narrow, by a few tenths of an eV or, in the widest, by over 2 eV, so levels may lie further from one edge or both than is given, and one just inside the true gap may be missed. The edges' error also passes into the formation energies of charged states, and of those with a shallow or localised carrier."]}, "run_times": {"this_property": ["Our DFT code, HSE06 single point with band energies (12 atoms, 75 k-points, bands at 7 k-points): 78 s on 16 vCPUs (AMD EPYC).", "Our DFT code, r²SCAN single point with band energies (12 atoms, 147 k-points, bands at 4 k-points): 10 s on 4 vCPUs (AMD EPYC).", "Our DFT code, r²SCAN DFPT Γ-point phonons, permittivity and Born charges with their ground state (12 atoms, 75 k-points, 75-point k-mesh for the density and further k-points of its own for the field's response): 21 s on 16 vCPUs (AMD EPYC).", "pydefect, finite-size charge corrections, 37 runs: 1 to 4 s each on 4 vCPUs (AMD EPYC), summing to 83 s.", "Our DFT code, r²SCAN single point, 6 runs (60 atoms, 1 k-point): from 11 s (charged cell) to 29 s (spin-polarised, charged cell) on 4 vCPUs (Intel Xeon), summing to 2.0 min.", "Its runs, timed or not, include those on the perfect crystal, and any on an element, but not those behind its hull of competing phases."]}}